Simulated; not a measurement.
{"formula": "CsRb2BiCl6", "space_group": "P2_1/c", "property": "relaxed structure and formation energy", "method": {"name": "r²SCAN+rVV10", "program": "dft"}, "notes": ["The values with spin–orbit coupling rest on a further run, with no atom moved. All the others leave it out. In our tests on four compounds of Pb, formation energies lay 0.12 eV per atom below measured enthalpies on average without the coupling, and 0.03 below with it.", "The hull is built from a list of measured and predicted phases of these elements, in the same method. Most of those were relaxed by a learned potential and then loosely by DFT, which in a few left the potential's cell as it was.", "Without spin–orbit coupling, which lowers free atoms of Tl, Pb, Bi and Po, the cohesive energy is too high.", "A label such as Cl1 counts that element's sites, in the structure's order.", "The formation energy is relative to bcc Cs, bcc Rb, rhombohedral Bi and Cl₂ molecules.", "Our list of phases has no other structure of this formula, so none was compared.", "Without spin–orbit coupling, the gap in r²SCAN+rVV10 of a compound of Pb, Bi or Po can be far wider than the real one, as it is in PbTe and Bi₂Te₃.", "With spin–orbit coupling a gap in r²SCAN+rVV10 is usually too narrow, so it needn't be nearer the real one than the gap without."], "structure": {"cell": {"a": 7.711, "b": 8.499, "c": 13.799, "beta": 129.19}, "sites": [["Cs", "2a", 0, 0, 0], ["Rb", "4e", 0.2714, 0.0797, 0.7372], ["Bi", "2d", 0.5, 0, 0.5], ["Cl", "4e", 0.1161, 0.0865, 0.2742], ["Cl", "4e", 0.2632, 0.6638, 0.0502], ["Cl", "4e", 0.4515, 0.239, 0.097]], "relaxed_in": "r²SCAN+rVV10", "before_relaxation": {"source": "a calculated one from the Alexandria database", "space_group": "P2_1/c", "cell": {"a": 7.978, "b": 8.442, "c": 13.934, "beta": 124.71}, "sites": [["Cs", "2a", 0, 0, 0], ["Rb", "4e", 0.2763, 0.0722, 0.7471], ["Bi", "2d", 0.5, 0, 0.5], ["Cl", "4e", 0.147, 0.0645, 0.2855], ["Cl", "4e", 0.2925, 0.6754, 0.0649], ["Cl", "4e", 0.4258, 0.2335, 0.0843]]}}, "values": {"formation_energy_eV_per_atom": -1.914, "energy_above_hull_meV_per_atom": 35, "cohesive_energy_eV_per_atom": 3.2, "band_gap_eV": 4.51, "gap_is_direct": true, "least_direct_gap_eV": 4.51, "density_g_per_cm3": 3.44, "volume_Å3_per_atom": 35.04, "magnetic_order": "none", "formation_energy_with_spin_orbit_eV_per_atom": -1.869, "band_gap_with_spin_orbit_eV": 3.35, "least_direct_gap_with_spin_orbit_eV": 3.35, "dimensions_of_bonding": 3, "is_polar": false, "nearest_neighbours_Å": {"Bi–Cl": 2.71, "Rb–Cl": 3.22, "Cs–Cl": 3.31}, "neighbours": {"Cs": "6 Cl (2 at 3.31, 2 at 3.37 and 2 at 3.49 Å) [CsCl₆ octahedron, angles 75 to 105°]", "Rb": "7 Cl at 3.22 to 3.60 Å", "Bi": "6 Cl (4 at 2.71 and 2 at 2.74 Å) [BiCl₆ octahedron]", "Cl1": "1 Bi at 2.71 Å, 2 Rb at 3.22 and 3.24 Å and 1 Cs at 3.37 Å", "Cl2": "1 Bi at 2.71 Å, 3 Rb (1 at 3.28, 1 at 3.55 and 1 at 3.60 Å) and 1 Cs at 3.31 Å", "Cl3": "1 Bi at 2.74 Å, 2 Rb at 3.31 and 3.38 Å and 1 Cs at 3.49 Å"}, "lowest_mixture_of_other_formulas": [{"formula": "Rb3BiCl6", "space_group": "P2_1/c", "share_of_atoms": 0.667, "formation_energy_eV_per_atom": -1.933, "structure_is_by_analogy": true}, {"formula": "Cs3BiCl6", "space_group": "P4_2/m", "share_of_atoms": 0.333, "formation_energy_eV_per_atom": -1.982, "structure_is_from": "our own calculations"}], "energy_above_that_mixture_meV_per_atom": 35}, "notes_on_the_results": {"notes": ["DFT reaches this structure both by itself and after a learned potential has taken the relaxation's first steps. No distortion of lower symmetry was looked for, except any that an order of spins or orbitals brings, so the crystal may be unstable against one.", "No moments survive from a start with parallel spins.", "The band gap is direct, at the zone-boundary point k = (0.5, 0, −1). Here k is in the reciprocal axes of the conventional cell."], "on_the_method": {"known_error": "On compounds with a large volume per atom in our tests, it missed measured formation enthalpies by 0.06 eV per atom and volumes by 1.7% on average. Its competing phases and elements may have used any of our builds. Put on one zero, their energies agreed within 0.13 meV per atom in nine of ten, but about one magnetic run in fifty ended in another state."}}, "run_times": {"relaxation_and_ground_state": ["The learned potential PET-MAD, first guess at the structure, which DFT may not use (20 atoms): 15 s on 4 vCPUs (Intel Xeon).", "r²SCAN+rVV10 single point, 2 runs (20 atoms, spin-polarised): 5 s (12 k-points) and 14 s (18 k-points) on 16 vCPUs.", "r²SCAN+rVV10 single point (20 atoms, 12 k-points): 16 s on 4 vCPUs (Intel Xeon).", "r²SCAN+rVV10 relaxation, 4 runs (20 atoms): from 7 s (8 k-points, 5 steps) to 30 s (12 k-points, 2 steps) on 16 vCPUs (Intel Xeon), summing to 73 s.", "r²SCAN+rVV10 single point with band energies, 2 runs (20 atoms, 18 k-points): 8 s (bands at 17 k-points) and 10 s (bands at 60 k-points) on 16 vCPUs.", "r²SCAN+rVV10+SOC single point with band energies, 2 runs (20 atoms, 12 k-points): 22 s (bands at 12 k-points) and 38 s (with a search for the band edges over many further k-points) on 16 vCPUs (Intel Xeon).", "Together these used 47 vCPU-minutes."]}}